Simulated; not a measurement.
{"formula": "Fr2TlGaF6", "space_group": "Fm-3m", "property": "spin–orbit splittings at the band edges", "method": {"name": "r²SCAN with spin–orbit coupling", "program": "dft", "known_error": "In our tests on 11 semiconductors with no atom heavier than tellurium, r²SCAN's split-off energies were typically 5% under the measured ones (in Carrier and Wei, arXiv:cond-mat/0403409), while its gaps are usually too narrow, and its spin splittings have had only one test against measurement (Sakano et al., arXiv:1205.3005)."}, "notes": ["The bands, and so the gap, were made self-consistent with spin–orbit coupling, with no atom moved.", "The crystal has an inversion, which with time reversal keeps every level twofold, so no band's spins are split.", "The remaining notes are on the crystal's structure and ground state.", "Nearly all the compounds of Fr from which the hull is built are copies of like elements' compounds, so a missing competing phase is likelier than usual.", "Without spin–orbit coupling, the gap in r²SCAN of a halide of Tl or Pb is typically about 10% too narrow.", "With spin–orbit coupling a gap in r²SCAN is usually too narrow, so it needn't be nearer the real one than the gap without."], "values": {"r²SCAN_gap_without_the_coupling_eV": 5.46, "r²SCAN_gap_with_the_coupling_eV": 5.02, "valence_top_at": "X", "conduction_bottom_at": "Γ", "valence_spin_splitting_meV": 0, "valence_spin_splitting_coefficient_α_eV_Å": 0, "conduction_spin_splitting_meV": 0, "conduction_spin_splitting_coefficient_α_eV_Å": 0}, "structure": {"cell": {"a": 9.243}, "sites": [["Fr", "8c", 0.25, 0.25, 0.25], ["Tl", "4a", 0, 0, 0], ["Ga", "4b", 0.5, 0.5, 0.5], ["F", "24e", 0.2937, 0, 0]], "relaxed_in": "r²SCAN", "starting_structure": "a guess, made by putting other elements into another crystal's structure, with its cell estimated from like compounds, by learned potentials and a fit to DFT's volumes"}, "ground_state": {"method": "r²SCAN", "program": "dft", "energy_above_hull_meV_per_atom": 0, "magnetic_order": "none"}, "notes_on_the_results": {"notes": ["Without the coupling, neither edge is a threefold level that lies clear of the other bands, so no split-off energy is given."]}, "run_times": {"this_property": ["r²SCAN+SOC single point with band energies (10 atoms, 4×4×4 k-mesh, with a search for the band edges over many further k-points): 72 s on 16 vCPUs (Intel Xeon)."]}}